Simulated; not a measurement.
{"formula": "Cs2MnRhS4", "space_group": "C2/c", "property": "refractive index and optical absorption", "method": {"name": "r²SCAN+rVV10 by independent particles, moved to HSE06's gap, without excitons, local fields, phonons or spin–orbit coupling", "program": "dft", "known_error": "We have no test on magnets, and in our tests on 54 other crystals with direct gaps over 1.2 eV, it missed the refractive index measured below the gap by 3% on average."}, "notes": ["The onsets share the error of HSE06's gap. In our tests on 44 magnetic insulators of 3d metals, HSE06 missed the measured gap, mostly an edge of absorption, by 0.7 eV on average, and was usually too wide.", "The remaining notes are on the crystal's structure and ground state.", "r²SCAN+rVV10 can choose the wrong magnetic order, or give one to a crystal that really has none."], "caution": "Some of these results are doubtful; see the notes after them.", "values": {"refractive_index_at_long_wavelengths": 2.86, "electronic_permittivity": 8.17, "refractive_index_at_589_nm": 2.17, "refractive_index_at_589_nm_by_polarisation": {"at 11° from c": 1.67, "at 38° from a": 1.89, "at 7° from b": 2.78}, "birefringence_at_long_wavelengths": 0.704, "birefringence_at_589_nm": 1.116, "abbe_number": null, "onset_of_direct_absorption_at_1_per_μm_eV": 0.91, "onset_above_band_gap_eV": 0.08, "onset_of_direct_absorption_at_10_per_μm_eV": 1.26, "direct_absorption_at_589_nm_per_μm": 12, "efficiency_of_an_ideal_solar_cell_0.5_μm_thick_by_direct_absorption_percent": 26.3}, "structure": {"cell": {"a": 14.286, "b": 5.388, "c": 13.034, "beta": 117.7}, "sites": [["Cs", "8f", 0.1783, 0.2345, 0.0967], ["Mn", "4e", 0, 0.4831, 0.25], ["Rh", "4e", 0, 0.9852, 0.25], ["S", "8f", 0.0603, 0.2738, 0.6577], ["S", "8f", 0.1326, 0.246, 0.3694]], "relaxed_in": "r²SCAN+rVV10", "starting_structure": "a calculated one from the Alexandria database"}, "ground_state": {"method": "r²SCAN+rVV10", "program": "dft", "energy_above_hull_meV_per_atom": 126, "magnetic_order": "antiferromagnetic"}, "notes_on_the_results": {"notes": ["Every transition is moved up by 0.63 eV, which makes the least direct gap 0.91 eV, as in HSE06. The band gap in HSE06 is 0.84 eV, and without phonons nothing is absorbed between the two.", "The transition across r²SCAN+rVV10's least direct gap is forbidden or nearly so: its Kane energy 2|p|²/m is under 0.01 eV. The first transition at that point whose mean Kane energy is 1 eV or more lies 2.56 eV higher.", "The polarisations' onsets lie close together: their spread, from where one reaches 1 per μm to where all do, is 0.02 eV.", "Up to 8 eV, the mean ε₂, smoothed by 0.1 eV, has 6 peaks, of which the lowest in energy and the most prominent are 4.1 at 1.2 eV, 6.9 at 1.9 eV, 8.0 at 2.4 eV and 6.1 at 4.1 eV.", "Light of 589 nm lies above the direct gap, so the index there is the real part of a complex one, which we haven't tested and which can change fast with the wavelength. The mean index doesn't rise from 656 nm to 486, where it is 2.87 and 1.42, so it has no Abbe number.", "Sunlight (AM1.5G) offers 52.6 mA/cm² above the band gap of 0.84 eV, of which a film 500 nm thick on a mirror, with no reflection at its front, absorbs 51.9 by direct transitions. With only the radiative loss of a perfect absorber with that gap, a film's efficiency would be 26.3%. That is as uncertain as the absorption near the edge.", "The shift exceeds the gap that it corrects, so the strength of the absorption near the edge is uncertain. Where that absorption is strong, the index is uncertain too, even at long wavelengths. In a magnet one shift for all transitions is crude, and those within an ion's own shell, which colour many such crystals, are missing.", "HSE06 can hold up moments and open a false gap in a compound of a 4d or 5d metal that is really a metal, as many ruthenates and molybdates are.", "The remaining notes are on the crystal's structure and ground state.", "The crystal's relaxation began in space group Fddd with 16 atoms in the primitive cell, and didn't keep that symmetry.", "Against the structure on which the magnetic orders were first compared, the lowest one's relaxation strains the crystal by up to 5.6% and shifts atoms by up to 0.71 Å.", "Calculated moments can open a gap as narrow as this crystal's in one that is really a metal, as r²SCAN's do in TaSe₂, though a real gap may also be wider."]}, "run_times": {"this_property": ["HSE06 single point with band energies, 3 runs (32 atoms, 8 k-points, bands at 7 k-points, spin-polarised): 78 s to 2.0 min each on 32 vCPUs, summing to 4.6 min.", "PBEsol+U single point, 4 runs (32 atoms, 4 k-points, spin-polarised): 19 to 41 s each on 4 vCPUs (Intel Xeon), summing to 1.8 min.", "PBEsol+U search for the lowest filling of the orbitals (32 atoms, 4 k-points, spin-polarised, light settings): 52 s on 4 vCPUs (Intel Xeon).", "PBEsol+U single point (32 atoms, 4 k-points, spin-polarised): 48 s on 4 vCPUs (Intel Xeon).", "r²SCAN+rVV10 single point with independent-particle optics (32 atoms, 80 k-points, 346 bands, k·p interpolation between the k-points, spin-polarised): 9.8 min on 16 vCPUs (Intel Xeon).", "r²SCAN+rVV10 single point with independent-particle optics (32 atoms, 80 k-points, 1 k-point for the optics, 81 empty bands, spin-polarised): 5.2 min on 16 vCPUs (Intel Xeon).", "Together these used 6.7 vCPU-hours."]}}